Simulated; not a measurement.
{"layers_of": "dmap", "formula": "C5H12NO", "series": "Only the coverage changes.", "abbreviations": {"dmap": "1-dimethylamino-2-propoxide, C5H12NO"}, "face": "Ni₂Al₃(10-11)", "about": "Part of a network of reactions for the thermal atomic layer deposition of Ni2Al3 on itself. The slab was cut from the crystal at rev-vdW-DF2's lattice (a = 4.023, c = 4.895 Å), and is 8.5 Å thick, with its lowest 56% of atoms held and Al outermost. In rev-vdW-DF2 it had the lowest surface energy of 27 endings of 9 low-index faces that aren't polar, each in its smallest cell, at chemical potentials midway between those of the film's equilibria with its two neighbouring solids. In rev-vdW-DF2's tests of this slab with Cl, CO and an adatom, a finer k-mesh than the energies' moved an energy of adsorption by up to 0.01 eV (0.9%), a wider cell (where the site was the same) by 0.01 eV (0.9%), and more held layers by 0.04 eV (2.9%), where the percentages are of those energies' mean size.", "method": "Plane-wave PAW DFT in our DFT code. rev-vdW-DF2 made the structures and vibrations, from starts that learned potentials proposed, and r²SCAN+rVV10, optB88-vdW and RPBE are single points on those structures. optB88-vdW is close kin to rev-vdW-DF2, so their agreement shows little. RPBE has no dispersion, so it binds large fragments too weakly, to the slab and to each other. A star marks what is adsorbed. Energies are electronic, with no zero-point energy unless they say so. PET-MAD ran with D3 dispersion. The slab is Al60Ni30, with its lowest 50 atoms held, in a cell of 1.21 nm² by 30 Å, with a dipole correction. Its k-mesh is 2×2 shifted for structures and 3×3 for energies, which are extrapolated from a Gaussian smearing of 0.2 eV. Each energy had a search for lower electronic states. rev-vdW-DF2's also tested for a magnet, and the other methods have spin only where it found one. Each layer is the lowest that was found with every copy whole and touching the slab, and with no atom of the slab over about 1.8 Å from its site. It has to repeat with the cell, so an order that doesn't fit is missed. Copies may not come within bonding distance, of about 1.25 single bonds, except by metal, Si or B atoms, or as bare P. Nothing here tests a layer against breaking up, or against a compound of the film. The cell holds only a few copies, and some counts can't pack evenly in it. So where the binding jumps, and by how much, depends on the cell as well as on the ligand. ", "known_errors": ["Against 9 binding energies of H, O and small molecules on Ru, Rh and Ir, derived from measurements, the mean absolute error was 0.33 eV (29% of the mean size) in rev-vdW-DF2, 0.49 (43%) in r²SCAN+rVV10, 0.33 (29%) in optB88-vdW and 0.29 (25%) in RPBE. In rev-vdW-DF2, all of them were too strong. RPBE's error is mostly that of NH₃ and two alkanes, which it binds too weakly or not at all. In rev-vdW-DF2, 7 differences between them of over 0.2 eV (0.61 on average) were 25% off, and 100% had the right sign. So rev-vdW-DF2 missed our pass mark (0.2 eV and 25%, with differences under 50% off and 85% right in sign). Trends between faces are barely tested. No measured case had a halogen, a precursor or a large ligand, or was on Mo or a compound.", "Against the 7 densest layers seen in vacuum on Ru and Rh, the mean absolute error was 0.10 of a layer (17% of the mean size) in rev-vdW-DF2, 0.14 (23%) in r²SCAN+rVV10, 0.10 (17%) in optB88-vdW and 0.08 (14%) in RPBE. Ours end where one more molecule binds by under 30 kT, partly at assumed temperatures, and Cl's and Br's were 56% and 31% too dense in rev-vdW-DF2, though slow sticking may limit the measured ones. Against 2 measured falls of binding with coverage on Ru, the mean absolute error was 0.18 eV (41% of the mean size) in rev-vdW-DF2, 0.15 (34%) in r²SCAN+rVV10, 0.18 (40%) in optB88-vdW and 0.07 (16%) in RPBE. So rev-vdW-DF2 met our pass mark (20% in the layers, and 0.2 eV and 50% in the falls). No measured case was of a large ligand, or on Mo or a compound.", "For 42 random fragments and faces, a search twice as long from another seed differed by 0.010 eV a copy on average over 216 counts (4% of their mean change with coverage), and 0.24 at worst, where no atom of the slab had moved by over 0.8 Å. Where one had, it was 0.037 eV a copy on average over 69 counts (11% of their mean change with coverage), and 0.23 at worst.", "In 54 random cases with no spin in the narrower cells, VASP's r²SCAN+rVV10 gave the changes in a copy's mean energy with coverage within 0.011 eV of this program's on average (2.4% of their mean size), and 0.05 eV at worst."], "search": "At each count the learned potential PET-MAD began 64 to 112 relaxations, of ordered and random arrangements and of changes to the lowest. Another learned potential also ranked the lowest, with short anneals. DFT relaxed up to 5 of each count, and a lower one may exist.", "reaction": "5 CH4(g) + H2O(g) + NH3(g) → dmap* + 6.5 H2(g)", "how_to_read": "A further copy's energy is the mean for those added since the row before. Structures have z from the clean slab's highest atom, and leave out H. Distances between copies leave out H.", "clean_face_in_rev-vdW-DF2": {"sides_Å": [[11.72, 0.0], [-5.55, 10.32]], "repeats_of_its_smallest_cell": 5, "work_function_eV": 3.87, "highest_atoms_Å": "Ni -1.27 9.65 -1.27; Ni 0.83 1.39 -1.27; Ni 2.19 7.58 -1.27; Ni 5.64 5.52 -1.28; Ni 9.09 3.45 -1.27; Ni 6.43 2.92 -1.21; Ni 2.98 4.98 -1.21; Ni 9.88 0.86 -1.21; Ni -3.93 9.11 -1.21; Ni -0.48 7.05 -1.21; Al 5.34 1.11 0.00; Al 1.90 3.17 0.00; Al 3.25 9.36 0.00; Al 6.70 7.30 0.00; Al -1.56 5.23 0.00; Al 7.98 1.59 -0.06; Al 4.53 3.67 -0.06; Al 5.88 9.85 -0.06; Al -2.38 7.78 -0.06; Al 1.07 5.72 -0.06; Al 0.63 8.89 -0.01; Al 2.72 0.63 0.00; Al 4.08 6.82 0.00; Al 7.53 4.76 -0.01; Al -0.73 2.70 -0.01"}, "layers": [{"copies": 1, "per_nm²": 0.8, "each_further_copy_eV": {"rev-vdW-DF2": 1.9, "r²SCAN+rVV10": 2.34, "optB88-vdW": 1.7, "RPBE": 4.27, "range": "2.57 eV, 101% of their mean size (0.64 eV without RPBE)", "signs": "agree"}, "in_rev-vdW-DF2": {"copies_by_their_bonds": {"N to 1 Al; O to 2 Al": 1}, "bonds_to_the_slab_Å": {"N–Al": "2.28", "O–Al": "1.94 to 1.96"}, "mean_bader_charge_e": -1.06, "work_function_eV": 2.81, "largest_move_of_a_slab_atom_Å": 0.36, "structure_Å": "C 1.53 6.19 3.62; C 2.83 5.94 2.87; O 2.66 6.31 1.50; C 3.23 4.47 3.03; N 4.54 4.03 2.45; C 5.64 4.91 2.92; C 4.80 2.67 3.01"}}, {"copies": 2, "per_nm²": 1.7, "each_further_copy_eV": {"rev-vdW-DF2": 2.07, "r²SCAN+rVV10": 2.54, "optB88-vdW": 1.82, "RPBE": 4.59, "range": "2.77 eV, 101% of their mean size (0.72 eV without RPBE)", "signs": "agree"}, "mean_of_all_copies_eV": {"rev-vdW-DF2": 1.98, "r²SCAN+rVV10": 2.44, "optB88-vdW": 1.76, "RPBE": 4.43}, "in_rev-vdW-DF2": {"copies_by_their_bonds": {"N to 1 Al; O to 2 Al": 2}, "bonds_to_the_slab_Å": {"N–Al": "2.33 to 2.34", "O–Al": "1.94 to 1.98"}, "to_the_nearest_other_copy_Å": "3.97", "mean_bader_charge_e": -1.09, "work_function_eV": 2.18, "largest_move_of_a_slab_atom_Å": 0.39, "structure_Å": "C 8.22 2.26 3.62; C 7.35 3.27 2.87; O 7.78 3.32 1.51; C 5.88 2.88 3.03; N 4.84 3.79 2.46; C 5.06 5.18 2.89; C 3.54 3.35 3.03; C 1.56 7.67 3.77; C 0.39 7.35 2.85; O 0.84 7.37 1.49; C -0.73 8.36 3.06; N -2.07 8.05 2.49; C -2.59 6.81 3.10; C -2.97 9.16 2.88"}}, {"copies": 3, "per_nm²": 2.5, "each_further_copy_eV": {"rev-vdW-DF2": 2.84, "r²SCAN+rVV10": 3.3, "optB88-vdW": 2.5, "RPBE": 5.4, "range": "2.90 eV, 83% of their mean size (0.80 eV without RPBE)", "signs": "agree"}, "mean_of_all_copies_eV": {"rev-vdW-DF2": 2.27, "r²SCAN+rVV10": 2.73, "optB88-vdW": 2.01, "RPBE": 4.75}, "in_rev-vdW-DF2": {"copies_by_their_bonds": {"N to 1 Al; O to 2 Al": 2, "O to 1 Al": 1}, "bonds_to_the_slab_Å": {"N–Al": "2.28 to 2.31", "O–Al": "1.78 to 2.00"}, "to_the_nearest_other_copy_Å": "3.21 to 3.27", "mean_bader_charge_e": -1.02, "work_function_eV": 2.35, "largest_move_of_a_slab_atom_Å": 0.42, "structure_Å": "C 8.02 2.59 3.78; C 7.17 3.46 2.87; O 7.67 3.38 1.53; C 5.72 3.01 3.00; N 4.66 3.86 2.37; C 4.81 5.27 2.78; C 3.37 3.38 2.91; C 1.29 6.90 3.85; C 0.25 7.07 2.75; O 0.92 7.31 1.51; C -0.69 8.22 3.07; N -2.05 8.16 2.46; C -2.82 7.08 3.13; C -2.70 9.45 2.79; C 11.93 2.78 4.00; C 11.52 1.74 2.94; O 10.69 2.38 2.00; C 10.75 0.52 3.51; N 11.55 -0.60 4.03; C 12.13 -0.33 5.33; C 10.74 -1.81 4.08"}}, {"copies": 4, "per_nm²": 3.3, "each_further_copy_eV": {"rev-vdW-DF2": 4.16, "r²SCAN+rVV10": 4.55, "optB88-vdW": 3.84, "RPBE": 7.23, "range": "3.39 eV, 69% of their mean size (0.71 eV without RPBE)", "signs": "agree"}, "mean_of_all_copies_eV": {"rev-vdW-DF2": 2.74, "r²SCAN+rVV10": 3.18, "optB88-vdW": 2.47, "RPBE": 5.37}, "in_rev-vdW-DF2": {"copies_by_their_bonds": {"O to 1 Al": 2, "N to 1 Al; O to 2 Al": 2}, "bonds_to_the_slab_Å": {"N–Al": "2.17", "O–Al": "1.76 to 1.98"}, "to_the_nearest_other_copy_Å": "2.94 to 3.20", "mean_bader_charge_e": -0.99, "work_function_eV": 2.33, "largest_move_of_a_slab_atom_Å": 0.65, "structure_Å": "C 1.46 7.88 3.98; C 1.72 6.46 3.48; O 1.16 6.26 2.20; C 1.12 5.41 4.46; N 2.01 4.92 5.52; C 1.28 4.01 6.38; C 2.64 5.97 6.32; C 4.61 11.62 3.29; C 5.46 10.36 3.20; O 6.09 10.30 1.95; C 4.67 9.07 3.53; N 4.56 8.69 4.94; C 3.96 9.67 5.82; C 5.78 8.14 5.52; C 2.23 1.64 3.76; C 3.08 2.15 2.61; O 2.34 2.00 1.38; C 3.50 3.59 2.87; N 4.81 3.98 2.28; C 5.91 3.17 2.85; C 5.06 5.38 2.69; C -2.46 4.42 3.78; C -2.82 5.48 2.74; O -2.74 4.92 1.42; C -1.89 6.67 2.92; N -2.32 7.94 2.28; C -3.63 8.34 2.83; C -1.36 8.98 2.67"}}, {"copies": 5, "per_nm²": 4.1, "each_further_copy_eV": {"rev-vdW-DF2": 3.57, "r²SCAN+rVV10": 4.08, "optB88-vdW": 3.09, "RPBE": 5.94, "range": "2.85 eV, 68% of their mean size (0.99 eV without RPBE)", "signs": "agree"}, "mean_of_all_copies_eV": {"rev-vdW-DF2": 2.91, "r²SCAN+rVV10": 3.36, "optB88-vdW": 2.59, "RPBE": 5.49}, "in_rev-vdW-DF2": {"copies_by_their_bonds": {"O to 1 Al": 3, "O to 2 Al": 1, "N to 1 Al; O to 2 Al": 1}, "bonds_to_the_slab_Å": {"N–Al": "2.13", "O–Al": "1.74 to 1.95"}, "to_the_nearest_other_copy_Å": "2.97 to 3.18", "mean_bader_charge_e": -0.94, "work_function_eV": 2.89, "largest_move_of_a_slab_atom_Å": 0.48, "structure_Å": "C 6.97 11.97 3.24; C 7.16 10.49 2.99; O 7.27 10.33 1.55; C 6.04 9.60 3.52; N 6.20 9.20 4.92; C 6.27 10.30 5.88; C 5.13 8.29 5.29; C 4.22 0.84 3.73; C 4.55 1.79 2.60; O 3.97 1.32 1.33; C 4.11 3.21 2.94; N 4.87 4.30 2.27; C 4.26 5.58 2.70; C 6.26 4.34 2.76; C 1.70 7.78 3.52; C 0.94 6.52 3.14; O 1.42 5.97 1.93; C 1.01 5.37 4.17; N 0.84 5.74 5.58; C 0.02 4.78 6.30; C 2.11 5.94 6.25; C -2.57 6.00 3.24; C -2.74 7.51 3.25; O -2.09 8.14 2.14; C -2.18 8.09 4.57; N -2.25 7.22 5.75; C -3.60 6.98 6.24; C -1.44 7.77 6.81; C 9.42 2.85 3.54; C 8.60 1.62 3.19; O 7.84 1.86 2.03; C 7.64 1.23 4.33; N 8.26 1.05 5.65; C 7.60 0.00 6.42; C 8.27 2.27 6.45"}}, {"copies": 6, "per_nm²": 5.0, "each_further_copy_eV": {"rev-vdW-DF2": 5.19, "r²SCAN+rVV10": 5.7, "optB88-vdW": 4.79, "RPBE": 8.8, "range": "4.01 eV, 66% of their mean size (0.91 eV without RPBE)", "signs": "agree"}, "mean_of_all_copies_eV": {"rev-vdW-DF2": 3.29, "r²SCAN+rVV10": 3.75, "optB88-vdW": 2.96, "RPBE": 6.04}, "in_rev-vdW-DF2": {"copies_by_their_bonds": {"O to 2 Al": 4, "O to 1 Al": 2}, "bonds_to_the_slab_Å": {"O–Al": "1.77 to 2.05"}, "to_the_nearest_other_copy_Å": "2.95 to 3.20", "mean_bader_charge_e": -0.94, "work_function_eV": 2.79, "largest_move_of_a_slab_atom_Å": 0.63, "structure_Å": "C 11.41 3.71 3.39; C 10.07 4.42 3.23; O 10.12 5.34 2.15; C 9.65 5.23 4.48; N 9.44 4.45 5.72; C 8.37 4.98 6.54; C 10.63 4.33 6.55; C 6.14 6.33 2.93; C 4.98 5.37 2.92; O 4.29 5.36 1.63; C 4.06 5.63 4.13; N 4.71 5.28 5.41; C 3.94 4.33 6.21; C 5.05 6.42 6.25; C 1.49 6.83 2.77; C 0.37 7.80 3.01; O 0.38 8.80 2.00; C 0.47 8.51 4.38; N 0.16 7.72 5.58; C 1.18 6.73 5.91; C -0.06 8.59 6.72; C 2.89 11.00 2.74; C 4.28 10.43 2.89; O 4.65 9.62 1.73; C 4.30 9.58 4.18; N 3.72 10.29 5.33; C 4.30 11.60 5.57; C 3.78 9.51 6.55; C 8.90 8.62 2.82; C 7.69 9.53 2.97; O 7.51 10.35 1.77; C 7.80 10.44 4.21; N 7.40 9.87 5.50; C 7.75 10.82 6.55; C 7.92 8.55 5.84; C 2.95 2.66 2.91; C 4.26 2.04 2.45; O 4.08 1.10 1.37; C 5.11 1.36 3.53; N 5.63 2.30 4.51; C 5.85 1.71 5.82; C 6.81 3.06 4.11"}}], "denser_layers": "With 7 copies PET-MAD's relaxations left no such layer: two copies came within bonding distance (55 starts); one of the slab's atoms left its site (7 starts); a copy rose out of contact with the slab (1 start); a copy broke up (1 start). DFT didn't try that count. So the last row is where the search ended, and a real layer may saturate before or after it.", "unevenness": "In rev-vdW-DF2 these counts lie above patches of a thinner and a denser layer: 4 (0.30 eV a cell). Either the copies gather into islands, or the cell or the search missed a lower arrangement.", "whether_the_methods_agree_on_further_copies": {"margin_eV": 0.05, "on_each_member's_sign": {"agree": 6, "disagree": 0}, "on_each_pair's_order": {"agree": 15, "disagree": 0}}, "run_times": ["a search for a fragment's layers with the learned potential PET-MAD (223 atoms): 8,753 s on 16 vCPUs (Intel Xeon).", "anneals by molecular dynamics, and relaxations with a learned potential, and not DFT, 6 runs (109 to 204 atoms): 85 to 129 s each on one shared H100.", "relaxations with a learned potential, and not DFT, 6 runs (109 to 204 atoms): 2 to 3 s each on one shared H100.", "rev-vdW-DF2 relaxation of a slab in our DFT code, 27 runs (90 to 204 atoms): 31 to 1,153 s each on 16 vCPUs (AMD EPYC, Intel Xeon).", "rev-vdW-DF2 single point on a slab in our DFT code, with a search for lower electronic states, 7 runs (90 to 185 atoms): 62 to 684 s each on 16 vCPUs (AMD EPYC, Intel Xeon).", "r²SCAN+rVV10 single point on a slab in our DFT code, with a search for lower electronic states, 6 runs (90 to 185 atoms): 236 to 814 s each on 16 vCPUs (AMD EPYC, Intel Xeon).", "optB88-vdW single point on a slab in our DFT code, with a search for lower electronic states, 6 runs (90 to 185 atoms): 67 to 203 s each on 16 vCPUs (AMD EPYC, Intel Xeon).", "RPBE single point on a slab in our DFT code, with a search for lower electronic states, 6 runs (90 to 185 atoms): 49 to 181 s each on 16 vCPUs (AMD EPYC, Intel Xeon).", "rev-vdW-DF2 single point on a slab in our DFT code, with a search for lower electronic states (204 atoms): 259 s on 32 vCPUs (AMD EPYC).", "r²SCAN+rVV10 single point on a slab in our DFT code, with a search for lower electronic states (204 atoms): 161 s on 32 vCPUs (AMD EPYC).", "optB88-vdW single point on a slab in our DFT code, with a search for lower electronic states (204 atoms): 63 s on 32 vCPUs (Intel Xeon).", "RPBE single point on a slab in our DFT code, with a search for lower electronic states (204 atoms): 35 s on 32 vCPUs (AMD EPYC)."]}